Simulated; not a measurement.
{"series": "H replaced by F (2/3 for each (1×1) cell), on H-ended (111) faces of the class: group IV", "what_changes": "the material, and with it the slab's cell and thickness", "about": "These values are gathered from the members' own records, and the series may have further members that aren't given here. A pair of members is compared in the methods that have both. The methods disagree on it if two put it in opposite orders, each by more than any stated margin, and it's otherwise too close to tell if one is within that margin. Signs are counted likewise. A percentage is null where the mean size is within the margin. Agreement between methods doesn't show that they're right.", "quantities": [{"quantity": "the mean energy of H(surface) + HF(g) → F(surface) + H₂(g), in eV", "methods_and_checks": ["r²SCAN+rVV10, on the lowest structures that a search on learned potentials and DFT's relaxations found. A mean or a change counts from the starting surface. RPBE, rev-vdW-DF2 and HSE06 are single points on the r²SCAN+rVV10 structures and lattice, and of those only rev-vdW-DF2 has dispersion. The cell keeps the untreated lattice, so a modified layer can be strained. Energies have no zero-point, thermal or spin–orbit terms, and none is a barrier. Against measurements, r²SCAN+rVV10 overbound atoms on metals by a mean 12% of their bonds (28% for halogens), where RPBE erred by 5%, and its shifts of levels were off by 38%. Both missed our marks. No binding energy was checked on a semiconductor."], "members": [{"member": "Ge(111), with one H on each top Ge atom, at 4.8 per nm²", "note": "The added atoms lie on the surface, and break none of its back bonds.", "r²SCAN+rVV10": -0.34, "RPBE": -0.25, "rev-vdW-DF2": -0.35, "HSE06": -0.14}, {"member": "Si(111), with one H on each top Si atom, at 5.2 per nm²", "note": "The added atoms lie on the surface, and break none of its back bonds.", "r²SCAN+rVV10": -1.0, "RPBE": -0.81, "rev-vdW-DF2": -0.95, "HSE06": -0.79}], "agreement": {"margin": 0.03, "all methods": {"on_each_member's_sign": {"agree": 2, "disagree": 0}, "on_each_pair's_order": {"agree": 1, "disagree": 0}}, "RPBE against r²SCAN+rVV10": {"on_each_member's_sign": {"agree": 2, "disagree": 0}, "on_each_pair's_order": {"agree": 1, "disagree": 0}, "mean_difference": 0.14, "mean_absolute_difference_as_percent_of_the_mean_size": 20.9, "mean_absolute_difference_in_changes_between_members_as_percent_of_their_mean_size": 15.2}, "rev-vdW-DF2 against r²SCAN+rVV10": {"on_each_member's_sign": {"agree": 2, "disagree": 0}, "on_each_pair's_order": {"agree": 1, "disagree": 0}, "mean_difference": 0.02, "mean_absolute_difference_as_percent_of_the_mean_size": 4.5, "mean_absolute_difference_in_changes_between_members_as_percent_of_their_mean_size": 9.1}, "HSE06 against r²SCAN+rVV10": {"on_each_member's_sign": {"agree": 2, "disagree": 0}, "on_each_pair's_order": {"agree": 1, "disagree": 0}, "mean_difference": 0.205, "mean_absolute_difference_as_percent_of_the_mean_size": 30.6, "mean_absolute_difference_in_changes_between_members_as_percent_of_their_mean_size": 1.5}}}, {"quantity": "the rise of the vacuum level over the slab's inside, in eV", "methods_and_checks": ["r²SCAN+rVV10, on the lowest structures that a search on learned potentials and DFT's relaxations found. A mean or a change counts from the starting surface. RPBE, rev-vdW-DF2 and HSE06 are single points on the r²SCAN+rVV10 structures and lattice, and of those only rev-vdW-DF2 has dispersion. The cell keeps the untreated lattice, so a modified layer can be strained. Energies have no zero-point, thermal or spin–orbit terms, and none is a barrier. Against measurements, r²SCAN+rVV10 overbound atoms on metals by a mean 12% of their bonds (28% for halogens), where RPBE erred by 5%, and its shifts of levels were off by 38%. Both missed our marks. No binding energy was checked on a semiconductor."], "members": [{"member": "Ge(111), with one H on each top Ge atom, at 4.8 per nm²", "r²SCAN+rVV10": 1.86, "RPBE": 1.75, "rev-vdW-DF2": 1.78, "HSE06": 1.95}, {"member": "Si(111), with one H on each top Si atom, at 5.2 per nm²", "r²SCAN+rVV10": 1.25, "RPBE": 1.18, "rev-vdW-DF2": 1.21, "HSE06": 1.33}], "agreement": {"margin": 0.03, "all methods": {"on_each_member's_sign": {"agree": 2, "disagree": 0}, "on_each_pair's_order": {"agree": 1, "disagree": 0}}, "RPBE against r²SCAN+rVV10": {"on_each_member's_sign": {"agree": 2, "disagree": 0}, "on_each_pair's_order": {"agree": 1, "disagree": 0}, "mean_difference": -0.09, "mean_absolute_difference_as_percent_of_the_mean_size": 5.8, "mean_absolute_difference_in_changes_between_members_as_percent_of_their_mean_size": 6.6}, "rev-vdW-DF2 against r²SCAN+rVV10": {"on_each_member's_sign": {"agree": 2, "disagree": 0}, "on_each_pair's_order": {"agree": 1, "disagree": 0}, "mean_difference": -0.06, "mean_absolute_difference_as_percent_of_the_mean_size": 3.9, "mean_absolute_difference_in_changes_between_members_as_percent_of_their_mean_size": 6.6}, "HSE06 against r²SCAN+rVV10": {"on_each_member's_sign": {"agree": 2, "disagree": 0}, "on_each_pair's_order": {"agree": 1, "disagree": 0}, "mean_difference": 0.085, "mean_absolute_difference_as_percent_of_the_mean_size": 5.5, "mean_absolute_difference_in_changes_between_members_as_percent_of_their_mean_size": 1.6}}}]}